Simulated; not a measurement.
{"formula": "Ag5AuF8", "space_group": "I-4", "property": "large polarons", "method": {"name": "r²SCAN, by Fröhlich's model and Feynman's solution of it, from the band masses, the Born charges and the vibrations at Γ", "program": "dft", "known_error": "In our tests on six simple semiconductors and halides, the electrons' coupling lay within 20% of the value that follows from measurements in five (listed by Devreese, arXiv:cond-mat/0004497) and was half of it in CuCl (whose measured phonon we took from memory), and holes, edges of d or f bands and compounds of Pb, Bi or Po weren't tested."}, "notes": ["Spin–orbit coupling is left out. Where an edge is made of the levels of Au, other than s levels, it can change that carrier's mass severalfold, and the other values change with the mass.", "Masses are in electron masses, at the polar phonons' energy from each band edge, and α is the Fröhlich coupling. The model leaves out short-range forces, which can trap a carrier whatever its α.", "The remaining notes are on the crystal's structure and ground state.", "r²SCAN puts Cu's and Ag's filled d levels too high, so such a compound's gap is typically 1 to 2 eV too narrow, and can close."], "caution": "Some of these results are doubtful; see the notes after them.", "structure": {"cell": {"a": 7.08, "c": 7.847}, "sites": [["Ag", "2a", 0, 0, 0], ["Ag", "8g", 0.1178, 0.2703, 0.6039], ["Au", "2c", 0, 0.5, 0.25], ["F", "8g", 0.0248, 0.224, 0.2594], ["F", "8g", 0.1128, 0.3146, 0.9223]], "relaxed_in": "r²SCAN", "starting_structure": "a calculated one from the Alexandria database"}, "values": {"electron_frohlich_coupling": 5.73, "electron_polaron_binding_meV": null, "electron_polaron_mass_m_e": null, "hole_frohlich_coupling": 5.81, "hole_polaron_binding_meV": null, "hole_polaron_mass_m_e": null, "mean_longitudinal_polar_phonon_meV": 26}, "ground_state": {"method": "r²SCAN", "program": "dft", "energy_above_hull_meV_per_atom": 45, "magnetic_order": "none"}, "notes_on_the_results": {"notes": ["ε∞ is 5.00 and ε₀ is 10.0, and 1/ε∞ − 1/ε₀, as a mean over directions, is 0.102. The longitudinal polar modes that screen most lie between 14 and 37 meV.", "Electrons, at Γ: the conductivity mass is 5.3, and α uses ⟨√m⟩² = 5.5. Summed over the polar modes, α is 5.73, and with a mean phonon of 26 meV the length √(ħ/2mω) is 5.1 Å. The polaron is bound by 167 meV, and its mass is 31. The polaron's binding and mass count as no value, since so strongly coupled a carrier may well trap itself and hop, which a large polaron's model doesn't describe.", "Holes, at Γ: the conductivity mass is 5.9, and α uses ⟨√m⟩² = 5.9. Summed over the polar modes, α is 5.81, and with a mean phonon of 26 meV the length √(ħ/2mω) is 5.0 Å. The polaron is bound by 169 meV, and its mass is 39. The polaron's binding and mass count as no value, since so strongly coupled a carrier may well trap itself and hop, which a large polaron's model doesn't describe.", "With so narrow a calculated gap, ε∞ and a light band's mass can be far off, and the polarons' values with them."]}, "run_times": {"this_property": ["r²SCAN DFPT Γ-point phonons, permittivity and Born charges with their ground state (14 atoms, 192 k-points, further k-points of its own for the field's response): 1.8 min on 16 vCPUs (Intel Xeon).", "r²SCAN single point with band energies (14 atoms, 108 k-points, bands at 49 k-points): 61 s on 4 vCPUs (Intel Xeon).", "Together these used 33 vCPU-minutes."]}}